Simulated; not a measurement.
{"formula": "V2AuAl", "space_group": "I4/mmm", "property": "altermagnetism and spin splitting", "method": {"name": "r²SCAN", "program": "dft", "known_error": "Its classing of a given order agreed with a second analysis for all 137 antiferromagnets in our tests, so it is as sure as the calculated order and structure."}, "notes": ["In the calculated order, spins are opposed in all of the V–V pairs at 2.64 Å and in none at 3.73 Å. The real crystal's pattern can be another.", "The values leave out spin–orbit coupling.", "The remaining notes are on the crystal's structure and ground state.", "r²SCAN can give a metal moments that are too large, or that the real one lacks, and can choose the wrong order.", "r²SCAN's large moments on V made several metals' volumes over 5% too large in our tests."], "values": {"is_altermagnet": false, "largest_spin_moment_within_a_sphere_μB": 1.57}, "structure": {"cell": {"a": 3.728, "c": 8.557}, "sites": [["V", "4d", 0, 0.5, 0.25], ["Au", "2a", 0, 0, 0], ["Al", "2b", 0, 0, 0.5]], "relaxed_in": "r²SCAN", "starting_structure": "a calculated one from the Alexandria database"}, "ground_state": {"method": "r²SCAN", "program": "dft", "energy_above_hull_meV_per_atom": 0, "magnetic_order": "antiferromagnetic"}, "notes_on_the_results": {"notes": ["It isn't an altermagnet, since an inversion takes one spin's atoms to the other's, which makes the two spins' bands the same at every k-point. None of the orders that were searched is one.", "The remaining notes are on the crystal's structure and ground state.", "The crystal's relaxation began in space group Immm with 4 atoms in the primitive cell, and ended within 0.03 Å of the higher symmetry of space group I4/mmm."]}}